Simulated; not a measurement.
{"film": "amorphous In–Ga–Zn oxide (In:Ga:Zn = 5:1:3)", "defect": "one added H", "method": "Plane-wave PAW DFT in VASP 6.6.1, with the potentials In_d, Ga_d_GW, Zn, O and H, at 450 eV, in a periodic amorphous cell of about 72 metal atoms, made self-consistent at the one k-point (¼, ¼, ¼). Each run begins with a rough one in PBEsol, which in a charged cell gives a BRMIX warning, as it starts from neutral atoms. Every run is a single point at a structure that r²SCAN relaxed in our DFT code, in a cell that a learned potential had quenched. A defect's structure is a minimum from a search about one site. It needn't be the lowest there, nor its charge the stable one. The cell has one defect for about 100 O, and a uniform background cancels any charge. Its O are matched to the perfect film's by the least movement, which also names any vacant site, and a distance from the defect is from the nearest of that site and its H. r²SCAN and LAK are meta-GGAs, and HSE06 is a screened hybrid. A quadrupole coupling, as NMR sees it, is C_Q = eQV_zz/h, where V_zz is the largest principal value in size of the electric field gradient at the nucleus, with the atoms at rest and no spin. η is that tensor's asymmetry, from 0 to 1, and near 1 the sign of C_Q means little. Q is 2.85783 for ²H, −25.58 for ¹⁷O, 772 for ¹¹⁵In, 107 for ⁷¹Ga and 122 for ⁶⁷Zn, in mb (Pyykkö, Mol. Phys. 116, 1328, 2018), the last good to 8%. The cores are frozen, so their polarisation is left out. The atoms described are any H, any hydroxyl's O, the nearest metal to any H on metal and, where electrons are trapped, the nearby metal or pair of metals whose spheres gain most s electrons in r²SCAN. Beside an H, those must also match the metals that hold the electrons in our DFT code. If that leaves no O or no metal, the most changed one is added, which is that within 4 Å whose 1s level the defect moves most, up or down. In, Ga and Zn count as bonded to O within 2.65, 2.35 and 2.5 Å, and to H within 2.45, 2.2 and 2.25, and H to O within 1.3.", "film's_making": "The film is modelled by 6 cubic, periodic and stoichiometric cells of 168 atoms, with no surface and no hydrogen of their own. A learned potential cooled each from a melt, at 10 K/ps from 1,900 to 700 K, at no pressure. 2 more of this film's cells were dropped for beginning to crystallise. r²SCAN relaxed the cells to zero pressure, though a cube keeps a shear stress of about 1 GPa, and aged them: it put a vacancy (neutral, and +2) or a proton at each O, or a hydride beside each metal atom, relaxed, undid that and relaxed again, and kept any form that was over 0.04 eV lower with no O–O or metal–metal bond. A wider search can still find lower ones. A sputtered or ALD film isn't made so, and its structure may differ.", "known_errors": "Against PySCF's r²SCAN with all electrons in 11 small molecules, the gradients at In, Ga and Zn were on average 10 to 12% too small with the usual potentials, and 2 to 4% with semicore ones, which free the next s and p shells. With either they were about 4% too small at O, and 3% too large at H. In four cells of amorphous InGaZnO₄, semicore potentials raised In's by 10%, Ga's by 9% and Zn's by 4%. No value here is corrected for that. In five defects' cells with the usual potentials, a cutoff of 600 eV or four k-points moved an element's in r²SCAN by under 1% on average. No larger cell was tried, and no second code has repeated a film.", "lab_check": "Against seven measured couplings of Zn, Ga and O in crystalline oxides and hydroxides, r²SCAN's median miss was 20%, which misses our bar of 15%, LAK's 20% and HSE06's 18%. r²SCAN's were 20 to 26% too small at three Ga, 43% at the one Zn, and up to 17% too large at three O. With semicore potentials, which we tried afterwards, its median miss was 18%. We found none at In or H, or in a film.", "series": "Quadrupole couplings: added H atoms in amorphous In–Ga–Zn oxide (In:Ga:Zn = 5:1:3)", "cell": {"name": "cell 4, site 84", "atoms_with_no_defect": "In40 Ga8 Zn24 O96", "side_Å": 13.02, "film's_density_g/cm³": 6.31}, "charge": "+1", "hydrogen_is": "a hydroxyl", "atoms_within_4_Å_of_the_defect_or_described_below,_by_their_numbers_in_this_cell,_xyz_in_Å": "H 168: 0.00 0.00 0.00; O 133: 0.21 0.53 0.80; O 124: 1.18 -0.64 -1.35; O 149: -0.41 -2.19 0.44; In 13: 2.13 0.86 -0.36; In 1: 0.54 -1.16 2.16; In 4: -1.73 1.25 1.48; Ga 43: -2.02 -1.63 -0.32; O 78: -2.74 0.09 0.03; In 2: 1.73 -2.59 -0.66; O 75: -1.70 -1.56 -2.21; O 132: 2.42 -1.84 1.23; O 84: -1.81 -0.61 2.72; In 32: 0.28 -1.39 -3.06; O 101: 1.66 2.75 -1.03; O 137: -1.43 2.13 -2.31; O 95: -1.27 3.19 0.50; Zn 63: -3.03 1.26 -1.63; O 146: 2.93 1.79 1.39; O 128: 1.48 0.19 3.55; In 29: -0.30 3.67 -1.30", "nuclei": [{"nucleus": "²H of atom 168", "is": "a hydroxyl's H", "neighbours_(and_how_many_O_each_metal_has)": "nearest O at 0.984 and 1.91 Å; its O has In at 2.18 Å (6 O), In at 2.19 Å (6 O), In at 2.27 Å (5 O)", "C_Q_MHz": {"r²SCAN": 0.239, "LAK": 0.238, "HSE06": 0.242}, "η": {"r²SCAN": 0.05, "LAK": 0.05, "HSE06": 0.05}}, {"nucleus": "¹⁷O of atom 133", "is": "a hydroxyl's O", "neighbours_(and_how_many_O_each_metal_has)": "In at 2.18 Å (6 O), In at 2.19 Å (6 O), In at 2.27 Å (5 O); H at 0.984 Å", "from_the_defect_Å": 0.98, "in_the_perfect_film": "In at 2.06 Å (6 O), In at 2.07 Å (6 O), In at 2.10 Å (5 O)", "moved_from_there_Å": 0.36, "in_the_perfect_film_in_r²SCAN": {"C_Q_MHz": 4.86, "η": 0.48}, "C_Q_MHz": {"r²SCAN": -4.95, "LAK": -5.33, "HSE06": -4.89}, "η": {"r²SCAN": 0.41, "LAK": 0.34, "HSE06": 0.43}}, {"nucleus": "¹¹⁵In of atom 13", "is": "the most changed metal within 4 Å", "neighbours": "O at 2.04, 2.06, 2.13, 2.15 and 2.27 Å; nearest metal In at 3.17 Å", "from_the_defect_Å": 2.32, "in_the_perfect_film": "O at 2.03, 2.09, 2.10, 2.16 and 2.27 Å; nearest metal Zn at 3.21 Å", "moved_from_there_Å": 0.26, "in_the_perfect_film_in_r²SCAN": {"C_Q_MHz": -211, "η": 0.75}, "C_Q_MHz": {"r²SCAN": 244, "LAK": 243, "HSE06": 256}, "η": {"r²SCAN": 0.93, "LAK": 0.93, "HSE06": 0.94}}], "other_atoms_within_4_Å": {"columns": "the atom (and its neighbours), its distance from the defect in Å, C_Q in MHz in the perfect film in r²SCAN, the same here in r²SCAN, LAK and HSE06, and η here in r²SCAN", "rows": ["O 124 (In3) 1.91 5.86 4.76 4.44 4.99 0.87", "O 149 (In2GaZn) 2.27 -3.70 -3.74 -3.55 -3.83 0.53", "In 1 (6 O) 2.51 -266 185 184 191 0.67", "In 4 (6 O) 2.60 -175 108 107 112 0.98", "Ga 43 (4 O) 2.61 14.3 14.2 14.4 14.8 0.70", "O 78 (InGaZn2) 2.75 2.49 2.56 2.41 2.69 0.85", "In 2 (6 O) 3.19 192 -200 -201 -210 0.74", "O 75 (InGa2) 3.19 4.71 4.71 4.33 4.96 0.14", "O 132 (In3Zn) 3.28 -1.39 -1.55 -1.43 -1.70 0.77", "O 84 (In2Zn2) 3.33 -2.67 -2.77 -2.72 -2.78 0.55", "In 32 (6 O) 3.37 164 163 162 171 0.40", "O 101 (In2GaZn) 3.37 3.82 4.06 3.86 4.27 0.43", "O 137 (In2Zn2) 3.45 -1.93 -2.01 -1.88 -2.09 0.79", "O 95 (In3Zn) 3.47 1.38 1.57 1.47 1.73 0.97", "Zn 63 (4 O) 3.66 -23.7 -24.4 -24.8 -25.5 0.47", "O 146 (In3Zn) 3.70 -1.67 1.71 1.60 1.72 0.37", "O 128 (In3Zn) 3.85 1.32 -1.30 1.23 -1.47 0.94", "In 29 (6 O) 3.91 -125 -103 -101 -108 0.55"]}, "run_times": ["r²SCAN ground state, with core levels and field gradients, in VASP, 2 runs (168 to 169 atoms): 515 to 646 s each on 16 vCPUs (AMD EPYC).", "LAK ground state, with core levels and field gradients, in VASP (169 atoms): 1,014 s on 16 vCPUs (AMD EPYC).", "HSE06 ground state, with core levels and field gradients, in VASP (169 atoms): 3,212 s on 16 vCPUs (AMD EPYC)."]}